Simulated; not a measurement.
{"formula": "Rb3MnNp2Te6", "space_group": "C2/m", "property": "Mössbauer parameters", "of": {"nucleus": "237Np"}, "method": {"name": "r²SCAN+rVV10", "program": "dft", "known_error": "In our tests its isomer shifts missed 6 measured ones by 6 mm/s on average, of a range of 92."}, "notes": ["The parameters are for atoms at rest. They are calculated with harder PAW data than usual. Velocities are for the γ ray of 59.54 keV. The coupling is eQVzz, for the ground level's tabulated quadrupole moment Q of +3886 mb (Stone, IAEA, INDC(NDS)-0833, 2021).", "The isomer shift is against NpAl₂, from the density at the nucleus by a straight line that is fitted to the measured shifts of 6 sites. So few sites, of which only one is in a metal, make the known error itself unsure. The one of Np(VI) was missed by 16 mm/s when it was left out of the fit. We haven't compared this nucleus's calculated couplings with measured ones.", "Spin–orbit coupling is left out, which can move the gradients at and beside Np and Te. In our tests it moved some heavy elements' by next to nothing, and Bi's in Bi₂Se₃ by over half.", "The gradients are those of the magnetic state, whose order, uneven filling of the orbitals or slight distortion can give a site a gradient or an asymmetry that the structure's symmetry forbids.", "The remaining notes are on the crystal's structure and ground state.", "A partly filled 5f shell has several states in r²SCAN, and a calculation can end in one that is up to 0.1 eV per atom above the lowest, with another gap and another ranking of the magnetic orders. In our tests, r²SCAN's volumes for metals with moments on uranium, plutonium or americium ran from 6% too small to 15% too large.", "The ground state's moments on neptunium are the spins alone, without the orbital moments that spin–orbit coupling brings. The real moments on neptunium, and their order, may be quite different, and in many such metals they vanish.", "r²SCAN+rVV10 can give a metal moments that are too large, or that the real one lacks, and can choose the wrong order."], "caution": "The crystal's structure or ground state is in some doubt; see the notes after the results.", "values": {"sites": {"Np": {"isomer_shift_mm_per_s": 15, "quadrupole_coupling_mm_per_s": null}}}, "structure": {"cell": {"a": 7.767, "b": 13.463, "c": 8.796, "beta": 107.2}, "sites": [["Rb", "2a", 0, 0, 0], ["Rb", "4g", 0, 0.3296, 0], ["Mn", "2d", 0, 0.5, 0.5], ["Np", "4h", 0, 0.1661, 0.5], ["Te", "4i", 0.2453, 0, 0.6992], ["Te", "8j", 0.2257, 0.3397, 0.6967]], "relaxed_in": "r²SCAN+rVV10", "starting_structure": "a calculated one from the Alexandria database"}, "ground_state": {"method": "r²SCAN+rVV10", "program": "dft", "energy_above_hull_meV_per_atom": 59, "magnetic_order": "ferromagnetic", "kind_of_order_is_decided_in_this_method": false}, "notes_on_the_results": {"notes": ["At Np the calculation gives a quadrupole coupling eQVzz of +19.69 mm/s, from Vzz = +10.1 at 58° to its shortest bond (to Te) and η = 0.05, with Vzz in 10²¹ V/m².", "No quadrupole coupling is given as a value, since the f shell may be partly filled, and this calculation can't be relied on for which of its orbitals are filled.", "No hyperfine field is given, since at Np it usually comes mostly from the 5f electrons' orbital moment, which needs spin–orbit coupling.", "The remaining notes are on the crystal's structure and ground state.", "The magnetic order is undecided, since the lowest states are too close to rank with confidence.", "The ground state's Fermi level lies about 0.5 eV below a gap of about 0.8 eV, with 1 hole between them for every 12 atoms. DFT can miss strong correlation in the 5f bands of neptunium, so the real states at the Fermi level may be quite different."]}, "run_times": {"this_property": ["r²SCAN+rVV10 single point with electric field gradients, 2 runs (12 atoms, spin-polarised, 800 eV cutoff): 3.0 min (245 k-points) and 20 min (448 k-points) on 16 vCPUs."]}}